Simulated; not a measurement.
{"material": "amorphous Ge₃₈As₃₁Se₃₁", "nominal_atomic_percent": {"As": 31.0, "Ge": 38.0, "Se": 31.0}, "how_its_cells_were_made": "A learned potential (a NEP) cooled 6 melts of about 100 atoms (starting temperature 1200 K) at 0.7 K/ps, under 0.3 GPa, and another, PET-MAD, annealed them. VASP, in r²SCAN+rVV10 without spin, then relaxed each glass's atoms and volume at 0 K. The melts were cooled under a load, which was chosen to bring six trial glasses near their measured densities. So fast a quench leaves more disorder than a real glass has, and the composition may really crystallise or unmix.", "cell": "Number 2 of 6. One cell's values scatter about the glass's.", "atoms_in_the_cell": {"As": 32, "Ge": 39, "Se": 32}, "structure": {"method": "A learned potential's quench, last relaxed in r²SCAN+rVV10 by our DFT code.", "cubic_cell_side_angstrom": 14.026, "positions_angstrom": {"As": [[10.79, 3.3, 2.9], [0.5, 2.46, 9.49], [12.43, 3.34, 8.44], [7.41, 5.03, 4.63], [2.86, 1.47, 6.47], [7.93, 4.85, 1.24], [13.81, 1.1, 11.5], [6.93, 5.19, 7.04], [13.07, 4.11, 3.27], [1.34, 12.05, 5.31], [5.19, 12.26, 7.16], [6.53, 10.96, 5.53], [3.41, 5.21, 4.7], [13.34, 2.93, 5.44], [1.51, 2.12, 4.56], [12.22, 0.76, 4.97], [8.64, 7.93, 3.34], [1.59, 12.02, 1.2], [12.69, 13.74, 7.16], [10.98, 5.79, 6.24], [1.65, 2.51, 1.09], [8.03, 11.16, 8.69], [8.71, 13.49, 8.85], [8.87, 11.78, 5.0], [4.86, 6.65, 3.48], [13.77, 11.11, 13.91], [6.13, 8.49, 5.62], [12.15, 8.76, 1.31], [7.67, 7.56, 7.32], [13.36, 7.16, 13.86], [1.07, 10.94, 11.91], [10.42, 5.03, 1.2]], "Ge": [[4.57, 4.25, 10.41], [12.27, 6.22, 4.24], [5.33, 11.12, 3.38], [12.01, 4.83, 10.43], [1.41, 13.27, 11.11], [11.82, 1.04, 9.19], [11.44, 8.36, 8.27], [3.51, 13.26, 5.57], [9.46, 7.64, 5.68], [12.71, 7.77, 11.55], [0.87, 0.63, 7.78], [13.58, 9.49, 3.21], [9.55, 3.12, 12.04], [6.93, 10.75, 10.83], [6.87, 0.06, 7.28], [1.73, 10.64, 3.32], [4.5, 5.84, 6.85], [3.72, 9.15, 3.26], [6.61, 2.83, 3.99], [10.76, 7.09, 2.5], [4.54, 8.28, 7.58], [13.04, 10.19, 10.81], [1.95, 1.97, 12.68], [1.82, 9.82, 8.74], [4.66, 7.93, 11.65], [4.13, 2.82, 4.03], [11.85, 12.81, 13.72], [0.4, 13.98, 4.15], [1.75, 7.78, 13.83], [6.57, 2.49, 10.2], [7.67, 0.31, 10.98], [3.51, 9.27, 0.79], [7.85, 1.12, 5.28], [9.68, 4.16, 4.96], [8.91, 10.36, 2.93], [4.55, 5.49, 1.12], [9.82, 9.83, 9.8], [10.93, 11.11, 1.61], [0.8, 0.29, 1.77]], "Se": [[3.58, 11.53, 13.99], [12.63, 0.7, 0.99], [5.93, 6.26, 10.56], [13.32, 10.16, 8.44], [8.61, 13.69, 3.56], [9.31, 0.85, 12.64], [2.12, 5.87, 1.15], [11.88, 3.51, 12.43], [2.38, 7.42, 11.53], [8.28, 8.94, 11.52], [2.91, 4.1, 12.16], [12.22, 11.46, 3.64], [13.96, 7.79, 4.82], [2.05, 12.8, 8.85], [13.96, 6.17, 10.28], [2.43, 9.09, 6.57], [4.49, 13.43, 3.4], [6.7, 12.62, 12.27], [8.85, 3.4, 9.77], [9.61, 2.26, 6.43], [10.68, 9.57, 6.28], [5.66, 1.94, 8.08], [10.59, 6.69, 11.14], [7.85, 4.57, 12.89], [4.0, 2.7, 1.55], [3.23, 4.52, 8.45], [7.66, 2.54, 1.83], [5.4, 8.08, 13.93], [4.65, 10.11, 10.72], [11.07, 11.44, 11.17], [3.41, 0.2, 12.08], [6.96, 10.98, 1.66]]}}, "density": {"method": "The volume that VASP's r²SCAN+rVV10 gave after the learned potential's quench.", "known_error": "It was about 4% under the measured density in 32 chalcogenide glasses and films.", "g_per_cm3": 4.67}, "thermal_conductivity": {"method": "Calculated by the harmonic theory of Allen and Feldman, in r²SCAN+rVV10 without spin, by our plane-wave PAW DFT code. That relaxed the cell's atoms again at its volume, to 0.003 eV/Å, and found its force constants by perturbation theory, at 300 eV and Γ. They were interpolated to 4×4×4 wavevectors. The long-ranged forces of the Born charges are left out in this cell, and the levels there are smeared by 0.05 eV. A mode's diffusivity sums its couplings to the others by the heat flux, and we gave that sum's delta function a Gaussian's standard deviation of 0.44 meV, which is four spacings of the lower half of the modes. The modes have Bose–Einstein statistics, and the structure is frozen at every temperature. Anharmonicity, the long free paths of sound waves, any electrons' heat and a film's interfaces are left out.", "known_error": "It usually reads low, and it failed its check on changes. For about 35 chalcogenide glasses and films at room temperature, it gave a median of about 0.75 of the measured value, and 0.6 to 1.15 for eight in ten. Most bulk selenides read about 0.7, as did Ge₂Sb₂Te₅, the best-measured film, while one laboratory's films and two Te-rich glasses mostly read high. It followed the changes among bulk Ge–Ga–Se glasses, but among like tellurides it did worse than assuming none. Other temperatures are unchecked, and many such glasses soften or crystallise below 600 K.", "at_300_k_w_per_m_k": 0.193, "along_x_y_and_z_at_300_k_w_per_m_k": [0.177, 0.225, 0.177], "by_temperature_w_per_m_k": {"100 K": 0.169, "150 K": 0.182, "200 K": 0.188, "250 K": 0.191, "300 K": 0.193, "400 K": 0.194, "500 K": 0.195, "600 K": 0.196}, "notes_on_the_results": {"cautions": ["Its response to a field was very uneven, or off by over 10% by the program's estimate, so it was run again without the field."]}}, "run_times": ["r²SCAN+rVV10 relaxation, perturbation theory with a field and Allen–Feldman sums in our DFT code (103 atoms): 1,011 s on 16 vCPUs (AMD EPYC).", "r²SCAN+rVV10 relaxation, perturbation theory and Allen–Feldman sums in our DFT code (103 atoms): 914 s on 16 vCPUs (AMD EPYC)."]}